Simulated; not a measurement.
{"formula": "MnPS3", "space_group": "C2/m", "property": "magnetic ground state among collinear orders", "method": {"name": "r²SCAN+rVV10", "program": "dft", "known_error": "On insulators without a U in our tests, it told rightly whether a magnet has a net moment or is an antiferromagnet in 124 of 135, missed measured ordered moments by 0.4 μB on average, and gave an order to 9 of 22 that really have none."}, "notes": ["The moments are spins alone, and a site's is that within a sphere whose radius is about 0.4 of its atom's shortest bond.", "Without a U, the gap in r²SCAN+rVV10 of a compound with moments on an open d shell can be several times too narrow."], "caution": "Some of these results are doubtful; see the notes after them.", "structure": {"cell": {"a": 6.03, "b": 10.449, "c": 6.781, "beta": 107.02}, "sites": [["Mn", "4g", 0, 0.1673, 0], ["P", "4i", 0.4438, 0, 0.8305], ["S", "4i", 0.2558, 0, 0.248], ["S", "8j", 0.2449, 0.3373, 0.2497]], "relaxed_in": "r²SCAN+rVV10", "starting_structure": "a calculated one from the Materials Project"}, "values": {"magnetic_order": "antiferromagnetic", "kind_of_order_is_decided_in_this_method": true, "net_moment_μB_per_formula_unit": 0.0, "site_moments_μB": {"Mn": [4.33, -4.33]}, "list_of_orders": [{"order": "the ground state's order (spins opposed in all of the Mn–Mn pairs at 3.49 Å, all at 3.51 Å and half at 6.79 Å)", "energy_meV_per_magnetic_atom": -58}, {"order": "spins opposed in half of the Mn–Mn pairs at 3.49 Å, none at 3.51 Å and 1/4 at 6.79 Å", "energy_meV_per_magnetic_atom": -36}, {"order": "spins opposed in half of the Mn–Mn pairs at 3.49 Å, none at 3.51 Å and 3/4 at 6.79 Å", "energy_meV_per_magnetic_atom": -35}, {"order": "spins opposed in none of the Mn–Mn pairs at 3.49 Å, all at 3.51 Å and none at 6.79 Å", "energy_meV_per_magnetic_atom": -34}, {"order": "parallel spins", "energy_meV_per_magnetic_atom": 0}]}, "ground_state": {"method": "r²SCAN+rVV10", "program": "dft", "energy_above_hull_meV_per_atom": 0}, "notes_on_the_results": {"notes": ["By their coarse meshes of k-points, the list's energies can be several meV off.", "Spins are opposed in all of the Mn–Mn pairs at 3.47 Å and in all at 3.50 Å. The spins form alternating (010) layers, 1.7 to 3.5 Å apart.", "This is the lowest state found from 12 collinear starts. The list's distances and energies, per Mn, are from rougher runs with fewer k-points, on the structure relaxed from parallel spins. With the two compared states relaxed and with the full k-points, this state lies 59 meV per Mn below parallel spins. The list leaves out further states, from −34 up."]}}